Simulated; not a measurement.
{"formula": "AgTe2Se4", "space_group": "P-1", "property": "surface energy and work function", "of": {"face": "(0 1 0)", "termination": "half a plane of Te, with Se at 1.55 Å beneath it as cut"}, "method": {"name": "r²SCAN+rVV10 on a slab", "program": "dft", "known_error": "In our r²SCAN tests, work functions were 0.2 eV too low on average and up to 0.7 (37 faces of 16 crystals), and five elements' mean surface energies within 21% of measurement; compounds' are untested."}, "notes": ["The surface stress is rough: in our test on one face of a metal, it went from 0.8 to 1.9 N/m with the mesh and the thickness.", "The cut leaves half of one plane on each side, and a face that ends in a whole plane can have very different values.", "The slab is bare and stoichiometric. A learned potential (PET-OMat) chose its cut and starting positions, from which r²SCAN+rVV10 relaxed it, with its middle held. A reconstruction may have been missed, and no other thickness was tried.", "The values leave out spin–orbit coupling."], "caution": "Some of these results are doubtful; see the notes after them.", "values": {"surface_energy_J_per_m2": 0.26, "work_function_eV": 5.06, "tensile_surface_stress_averaged_over_directions_N_per_m": 0.6, "outer_atoms_move_out_from_slab_middle_A": {"Te": {"least": -2.54, "greatest": -0.01}}}, "structure": {"cell": {"a": 4.094, "b": 6.833, "c": 7.122, "alpha": 71.03, "beta": 84.17, "gamma": 88.77}, "sites": [["Ag", "1a", 0, 0, 0], ["Te", "1e", 0.5, 0.5, 0], ["Te", "1g", 0, 0.5, 0.5], ["Se", "2i", 0.0303, 0.7393, 0.7496], ["Se", "2i", 0.4412, 0.7758, 0.2198]], "relaxed_in": "r²SCAN+rVV10", "starting_structure": "a calculated one from the Alexandria database", "slab": {"atoms": 28, "thickness_A": 12.9, "surface_cell": {"a": 7.85, "b": 8.19, "gamma": 115.4}}}, "ground_state": {"method": "r²SCAN+rVV10", "program": "dft", "energy_above_hull_meV_per_atom": 65, "magnetic_order": "none"}, "notes_on_the_results": {"notes": ["Relaxing forms new Te–Se bonds of 2.42 Å in place of severed ones.", "It moves Te atoms by up to 3.5 Å, so the values are of a face that has rearranged, and may no longer end as it was cut.", "The atoms of so soft a crystal can stay where the learned potential left them, with forces under the limit, so the outer atoms' moves are unsure.", "The cut breaks 17.2 Te–Se (2.79 to 2.87 Å) bonds per nm², besides 3.4 Te–Se (3.33 Å) contacts, for the two new faces together.", "Another cut of this face gives 0.29 J/m²."]}, "run_times": {"this_property": ["The learned potential PET-OMat, first guess at the structure, which DFT may not use (7 atoms): 14 s on 4 vCPUs (AMD EPYC).", "The learned potential PET-OMat, screening and relaxations of candidate slabs, 3 runs (at most 112 atoms): from 44 s (1 face) to 7.6 min (16 faces) on 16 vCPUs (AMD EPYC), summing to 10 min.", "r²SCAN+rVV10 relaxation in a fixed cell, 4 runs (cell with vacuum): from 90 s (28 atoms, 25 k-points, 16 steps) to 4.5 min (56 atoms, 15 k-points, 17 steps) on 16 vCPUs (AMD EPYC), summing to 9.7 min.", "r²SCAN+rVV10 single point, 8 runs: from 37 s (28 atoms, 49 k-points, cell with vacuum) to 77 s (56 atoms, 28 k-points, cell with vacuum) on 16 vCPUs (AMD EPYC), summing to 6.8 min.", "r²SCAN+rVV10 single point with band energies (28 atoms, 56 k-points, bands at 20 k-points, cell with vacuum): 54 s on 16 vCPUs (AMD EPYC).", "Together these used 7.3 vCPU-hours.", "These runs were for 4 cuts of its faces together."]}}